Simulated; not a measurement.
{"formula": "DyRhSn", "space_group": "P-62m", "property": "electric field gradients and quadrupole couplings", "method": {"name": "r²SCAN", "program": "our DFT code", "known_error": "In our tests on 74 crystals, 83 quadrupole couplings of various elements lay typically 10% from the measured ones, and within 25% four times in five, though small ones can be far off."}, "notes": ["The gradients are for atoms at rest. Vzz is the tensor's principal value of largest size. A site's number counts its element's sites in the structure's order.", "Spin–orbit coupling is left out, which can move the gradients at and beside Sn. In our tests it moved some heavy elements' by next to nothing, and Bi's in Bi₂Se₃ by over half.", "In our tests on five metals of lanthanides with 4f in the core, each relaxed in both codes, our DFT code's and VASP's gradients at atoms other than the lanthanide and Pt differed by up to a quarter, and small ones and their asymmetries by more.", "The remaining notes are on the crystal's structure and ground state.", "Dy is calculated as trivalent, with its 4f electrons held in the core, so their moment and levels are left out. Its PAW file is pslibrary's, regenerated with an added f projector that was set by agreement with VASP.", "The ground state's values with spin–orbit coupling are our DFT code's without it, plus the changes that VASP finds in r²SCAN, since our DFT code can't add it with our PAW files that hold 4f electrons in the core."], "caution": "Some of these results are doubtful; see the notes after them.", "structure": {"cell": {"a": 7.538, "c": 3.799}, "sites": [["Dy", "3f", 0.4059, 0, 0], ["Rh", "1a", 0, 0, 0], ["Rh", "2d", "1/3", "2/3", 0.5], ["Sn", "3g", 0.7381, 0, 0.5]], "relaxed_in": "r²SCAN", "starting_structure": "a calculated one from the Materials Project"}, "values": {"sites": {"Dy": {"Vzz_1e21_V_per_m2": null}, "Rh1": {"Vzz_1e21_V_per_m2": 8.16, "asymmetry": 0.0, "Vzz_axis": "along c"}, "Rh2": {"Vzz_1e21_V_per_m2": 17.6, "asymmetry": 0.0, "Vzz_axis": "along c"}, "Sn": {"Vzz_1e21_V_per_m2": -8.09, "asymmetry": 0.52}}}, "ground_state": {"method": "r²SCAN", "program": "our DFT code", "energy_above_hull_meV_per_atom": 0, "magnetic_order_without_4f_moments": "none"}, "notes_on_the_results": {"notes": ["In 10²¹ V/m², Vzz comes out as −5.48 (asymmetry 0.86) at Dy. That isn't given as a value, since the 4f electrons are frozen as a round shell, which leaves out their own gradient.", "By Löwdin's projections, Rh1's d orbitals hold 8.47 electrons, and dxy + dx²−y² − (dxz + dyz)/2 − dz² is +0.09, with z along the axis of Vzz; Rh2's d orbitals hold 8.48 electrons, and dxy + dx²−y² − (dxz + dyz)/2 − dz² is −0.04, with z along the axis of Vzz. These counts move charge from anions to cations, so they compare only between sites with like neighbours, and to about 0.03 electron. A positive imbalance makes Vzz more positive, but uneven p orbitals, which aren't counted, often outweigh it.", "At Sn, a coarser mesh of k-points may change the gradient by up to a quarter, or by 0.04 × 10²¹ V/m² where it is small.", "Where the asymmetry is near 1, Vzz's sign and axis say little.", "The remaining notes are on the crystal's structure and ground state.", "Learned potentials relaxed some other structures of this formula and put them higher, and DFT didn't calculate them, so one may still be lower."]}, "run_times": {"this_property": ["Our DFT code, r²SCAN single point with electric field gradients (9 atoms, 2,662 k-points): 30 s on 16 vCPUs (AMD EPYC).", "Our DFT code, r²SCAN single point with electric field gradients (9 atoms, 1,377 k-points): 56 s on 4 vCPUs (AMD EPYC).", "Our DFT code, r²SCAN single point (9 atoms, 637 k-points): 45 s on 4 vCPUs (AMD EPYC).", "Together these used 15 vCPU-minutes."]}}